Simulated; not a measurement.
{"formula": "RbRu2O8", "space_group": "R-3m", "property": "magnetic ground state among collinear orders", "method": {"name": "r²SCAN", "program": "dft", "known_error": "On oxides and halides that come out as metals without a U in our tests, it told rightly whether a magnet has a net moment or is an antiferromagnet in 25 of 44, and gave moments to 32 of 38 that have no magnetic order. Its competing phases and elements may have used any of our builds. Put on one zero, their energies agreed within 0.13 meV per atom in nine of ten, but about one magnetic run in fifty ended in another state."}, "notes": ["The moments are spins alone, and a site's is that within a sphere whose radius is about 0.4 of its atom's shortest bond.", "A label such as O1 counts that element's sites, in the structure's order.", "The polarisation is averaged over about 0.1 eV.", "Without a U, r²SCAN can turn an insulating oxide or halide with moments into a metal.", "r²SCAN can give a metal moments that are too large, or that the real one lacks, and can choose the wrong order."], "caution": "Some of these results are doubtful; see the notes after them.", "structure": {"cell": {"a": 5.73, "c": 20.168}, "sites": [["Rb", "3a", 0, 0, 0], ["Ru", "6c", 0, 0, 0.2311], ["O", "6c", 0, 0, 0.1463], ["O", "18h", 0.1608, 0.8392, 0.2604]], "relaxed_in": "r²SCAN", "starting_structure": "a calculated one from the Alexandria database"}, "values": {"magnetic_order": "ferromagnetic", "kind_of_order_is_decided_in_this_method": true, "net_moment_μB_per_formula_unit": 1.0, "magnetisation_T": 0.061, "site_moments_μB": {"Ru": 0.2, "O1": 0.04, "O2": 0.04}, "spin_polarisation_at_fermi_level_percent": 100, "whole_band_gap_of_the_insulating_spin_eV": 2.88, "list_of_orders": [{"order": "parallel spins", "energy_meV_per_magnetic_atom": 0}, {"order": "spins opposed in none of the Ru–Ru pairs at 4.21 Å and all at 5.29 Å", "energy_meV_per_magnetic_atom": 7.9}, {"order": "spins opposed in 1/3 of the Ru–Ru pairs at 4.21 Å and 1/3 at 5.29 Å", "energy_meV_per_magnetic_atom": 14.7}, {"order": "spins opposed in all of the Ru–Ru pairs at 4.21 Å and none at 5.29 Å", "energy_meV_per_magnetic_atom": 16.8}]}, "ground_state": {"method": "r²SCAN", "program": "dft", "energy_above_hull_meV_per_atom": 42}, "notes_on_the_results": {"notes": ["By their coarse meshes of k-points, the list's energies can be several meV off.", "The crystal's relaxation moved far from the starting structure.", "The crystal's relaxation began in space group C2/m with 11 atoms in the primitive cell, and ended within 0.03 Å of the higher symmetry of space group R-3m.", "This is the lowest state found from 14 collinear starts. The list's distances and energies, per Ru, are from rougher runs with fewer k-points, on the structure relaxed from parallel spins. With the two compared states relaxed and with the full k-points, the best other state lies 6.6 meV per Ru higher. The list leaves out further states, from +20 up.", "The ground state's Fermi level lies about 0.2 eV above a gap of about 2.5 eV, with 1 electron between them for every 11 atoms. It is a half-metal, with its gap in the minority spin."]}}